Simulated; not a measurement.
{"formula": "La4As3Se", "space_group": "Pmmm", "property": "optical response and colour of a metal", "method": {"name": "r²SCAN+rVV10", "program": "dft", "known_error": "In our tests on 21 metals, its reflectance near 633 nm missed the measured one by 4 percentage points in the median, but by 19 to 28 in copper, TiN and AuAl₂, and in an earlier test by 38 in VN."}, "notes": ["The spectrum is that of independent particles, without local fields or spin–orbit coupling. The free electrons' damping isn't calculated, but taken as 0.1 eV. The transitions between bands are smeared by 0.1 eV, and their lifetimes, which would smooth peaks and dips, are left out.", "A reflectance is a flat surface's at normal incidence, and the colour is that of its mirror reflection in daylight. They and ε are means over polarisations. The film is free-standing and has that mean ε, and the sunlight is AM1.5G. The sphere is far smaller than the wavelength, and a value for a range is a mean over photon energy.", "r²SCAN+rVV10 misplaces the f levels of La, so the transitions from or to them are unreliable.", "The lowest plasmon is taken as the first energy at which ε₁ rises through zero with an ε₂ under 2, or under 5 if that zero is sharp. The strongest peak of energy loss can lie far higher."], "structure": {"cell": {"a": 4.348, "b": 6.147, "c": 8.702}, "sites": [["La", "1a", 0, 0, 0], ["La", "1c", 0, 0, 0.5], ["La", "2t", 0.5, 0.5, 0.2431], ["As", "1e", 0, 0.5, 0], ["As", "2s", 0.5, 0, 0.2527], ["Se", "1g", 0, 0.5, 0.5]], "relaxed_in": "r²SCAN+rVV10", "starting_structure": "a guess, made by putting other elements into a known structure and scaling its cell"}, "values": {"unscreened_plasma_energy_of_free_electrons_eV": 3.26, "least_unscreened_plasma_energy_over_polarisations_eV": 3.21, "polarisation_of_plasmon_and_onset": "none, as they are those of the mean ε", "lowest_plasmon_eV": 1.04, "interband_onset_eV": null, "width_of_clear_window_above_plasmon_eV": 0.37, "reflectance_percent": {"450 nm": 30, "550 nm": 31, "633 nm": 31, "650 nm": 31}, "permittivity_at_633_nm": {"ε1": 9.6, "ε2": 6.0}, "interband_ε2": {"0.5 eV": 2.4, "0.75 eV": 0.68, "1 eV": 0.32, "1.25 eV": 0.39, "1.5 eV": 1.6, "2 eV": 6.1, "3 eV": 7.0, "5 eV": 7.5}, "colour_CIELAB": {"L*": 62, "a*": 0, "b*": 1, "C*": 1}, "sunlight_absorbed_by_an_opaque_piece_percent": 67, "daylight_through_a_10_nm_film_percent": 49, "width_of_hyperbolic_range_eV": 0.0, "absorption_of_a_small_sphere_in_water_um2_per_um3": {"400 to 700 nm": 9.8, "700 to 1350 nm": 6.6}, "mean_interband_ε2_from_800_to_2500_nm": 0.81}, "ground_state": {"method": "r²SCAN+rVV10", "program": "dft", "energy_above_hull_meV_per_atom": 3, "magnetic_order": "none"}, "notes_on_the_results": {"notes": ["The free electrons' plasma energy is 3.26 eV (3.3 along a, 3.3 along b and 3.2 along c). With the transitions between bands, the lowest plasmon lies at 1.04 eV, where the mean ε₁ rises through zero and ε₂, with the free electrons' part, is 1.2. By axis, the lowest plasmons are: 1.04 eV along a, 1.04 eV along b and 1.03 eV along c.", "Up to 8 eV, the mean ε₂ of the transitions between bands has local peaks of 10 at 4.2 eV and 9.4 at 6.3 eV. It is already over 1 at 0.3 eV, the lowest energy that is looked at, so no onset is given. But it falls under 1 higher up. Counting only energies below 5 eV, it stays there longest from 0.67 eV, and that stretch ends at 1.40 eV. It stays under 1 from the plasmon up to 1.40 eV, which is a clear window of 0.37 eV.", "Between 0.5 and 5 eV, a small sphere of it in water absorbs with its most prominent peak at 0.91 eV, where its cross-section for each volume is 54 μm² per μm³ and ε is −3.5 + 1.7i. The sphere's plasmon needs ε₁ near −3.5 and a small ε₂.", "From 6.26 eV to 6.42 eV, ε₁ is negative for one polarisation and positive for another. But to count as hyperbolic it has to be larger in size than ε₂ in both, and no such range is 0.05 eV wide. Within that stretch it comes nearest at 6.32 eV, where ε is 0.71 + 9.4i along a, −0.77 + 9.8i along b and −0.15 + 9.0i along c."]}, "run_times": {"this_property": ["r²SCAN+rVV10 single point with independent-particle optics (8 atoms, 280 k-points, 140-point k-mesh for the optics, 166 bands, k·p interpolation between the k-points): 2.9 min on 4 vCPUs (Intel Xeon)."]}}